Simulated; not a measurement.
{"formula": "Rh3Te8", "space_group": "R-3", "property": "plasma frequency and Fermi velocity", "method": {"name": "r²SCAN+rVV10", "program": "The DFT code and BoltzTraP2 26.3.1", "known_error": "In our tests on 28 metals, its plasma frequencies missed the measured ones by 13% in the median and were mostly too high, most of all in the magnets Fe and FeSn, at 1.7 and 2.6 times the measured."}, "notes": ["BoltzTraP2 interpolated the bands from 148 irreducible k-points. The sums over the Fermi surface are at 300 K, without spin–orbit coupling. The plasma frequency is Drude's, unscreened. All electrons are taken to have one mean free path λ, which isn't calculated. Correlations that make electrons heavier are left out."], "structure": {"cell": {"a": 9.197, "c": 11.039}, "sites": [["Rh", "9d", 0.5, 0, 0.5], ["Te", "6c", 0, 0, 0.131], ["Te", "18f", -0.0009, 0.2509, 0.3773]], "relaxed_in": "r²SCAN+rVV10", "starting_structure": "a calculated one from the Materials Project"}, "values": {"plasma_frequency_eV": 2.43, "rms_fermi_velocity_1e5_m_per_s": 4.22, "resistivity_times_mean_free_path_1e-16_ohm_m2": 37.5, "lowest_plasma_frequency_eV": 1.59, "highest_plasma_frequency_eV": 2.76, "resistivity_times_mean_free_path_along_best_axis_1e-16_ohm_m2": 29.5, "resistivity_times_mean_free_path_along_worst_axis_1e-16_ohm_m2": 81.9}, "ground_state": {"method": "r²SCAN+rVV10", "program": "dft", "energy_above_hull_meV_per_atom": 0, "magnetic_order": "none"}, "notes_on_the_results": {"notes": ["The plasma frequency is 2.76 eV in the ab plane and 1.59 along c, with a root mean square of 2.43.", "The resistivity times λ is 29.5 × 10⁻¹⁶ Ω m² in the ab plane and 81.9 along c, with a harmonic mean of 37.5."]}, "run_times": {"this_property": ["r²SCAN+rVV10 single point with band energies, 3 runs (11 atoms, 196 k-points): from 8 s (bands at 46 k-points) to 24 s (bands at 320 k-points) on 16 vCPUs (AMD EPYC), summing to 46 s.", "BoltzTraP2, band interpolation and Boltzmann transport, 2 runs (11 atoms, 2 bands): 2 s (46 irreducible k-points) and 2 s (148 irreducible k-points) on 4 vCPUs (AMD EPYC).", "Together these used 13 vCPU-minutes."]}}